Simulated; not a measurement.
{"formula": "ScB4", "space_group": "P4/mbm", "property": "vacancy", "of": {"defect": "B vacancy", "site": ["B", "4e", 0, 0, 0.2021], "charge": 0}, "method": {"name": "r²SCAN supercell, relaxed in a fixed cell", "program": "dft", "known_error": "In 25 pure metals the vacancy's energy was 0.3 eV from the measured one on average and up to 1.1 eV off; no alloy or metallic compound was checked, and of magnetic compounds only two oxides, whose O vacancies were 0.3 and 0.9 eV too high."}, "notes": ["It is in a supercell of 80 atoms that repeats every 9.8 Å.", "In the compound the chemical potential of B is at most its element's, and wherever it is lower, the vacancy costs less by as much.", "An element's sites are numbered in the order in which the structure lists them."], "values": {"formation_energy_with_its_atom_put_in_its_element_eV": 1.26, "the_same_with_no_atom_moved_eV": 2.73, "element_as": "α-rhombohedral B (space group R-3m)", "change_of_net_moment_muB": 0.0}, "structure": {"cell": {"a": 6.933, "c": 3.905}, "sites": [["Sc", "4g", 0.1791, 0.6791, 0], ["B", "4e", 0, 0, 0.2021], ["B", "4h", 0.4142, 0.9142, 0.5], ["B", "8j", 0.0378, 0.1783, 0.5]], "relaxed_in": "r²SCAN", "starting_structure": "a calculated one from the Alexandria database"}, "ground_state": {"method": "r²SCAN", "program": "dft", "energy_above_hull_meV_per_atom": 24, "magnetic_order": "none"}, "notes_on_the_results": {"notes": ["Of the sites that DFT relaxed, the cheapest is B1.", "Relaxing moves the nearest atoms: 5 B by 0.20 to 0.79 Å inwards. The distances that shorten by 0.4 Å or more, to under 3.6 Å, are 4 B–B from 3.02 to 2.07 Å, 1 B–B from 3.90 to 2.84 Å, 4 B–B from 3.90 to 3.30 Å and 4 B–B from 4.01 to 3.47 Å.", "A learned potential (PET-OMat) gave DFT its first guesses, and found no other low minimum by pushing the atoms around this vacancy. From the undistorted crystal, DFT reached the same energy. Also relaxed: B3, 1.24 eV higher (its largest move is B's 0.18 Å). That comparison is only on the relaxation's coarser k-points. A further site was relaxed only with that potential, which puts B2 higher, though it can misrank them."]}, "run_times": {"this_property": ["The learned potential PET-OMat, relaxations of a supercell with a vacancy (79 atoms, 3 defect positions): 55 s on 16 vCPUs (AMD EPYC).", "r²SCAN relaxation in a fixed cell, 4 runs (3×3×3 k-mesh): from 25 s (80 atoms, 6 steps) to 41 s (79 atoms, 7 steps) on 16 vCPUs (AMD EPYC), summing to 2.1 min.", "r²SCAN single point, 9 runs (79 atoms): from 15 s (3×3×3 k-mesh) to 59 s (200 k-points) on 16 vCPUs (AMD EPYC), summing to 5.0 min.", "r²SCAN single point, 2 runs (20 atoms): 13 s (108 k-points) and 14 s (800 k-points) on 4 vCPUs (Intel Xeon).", "Together these used 2.2 vCPU-hours.", "Its runs, timed or not, include those on the perfect crystal, but not any shared ones behind its element's energy."]}}